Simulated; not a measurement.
{"step": "Cu(hfac)2* + O* → Cu(CF3C(O)CC(CF3)O)(hfac)* + OH*", "abbreviations": {"hfac": "hexafluoroacetylacetonate, C5HO2F6"}, "face": "Cu(111)", "about": "Part of a network of reactions for the thermal atomic layer deposition of Cu on itself. The slab was cut from the crystal at rev-vdW-DF2's lattice (a = 3.608 Å), and is 6.2 Å thick, with its lowest 50% of atoms held. In rev-vdW-DF2's tests of this slab with Cl, CO and an adatom, a finer k-mesh than the energies' moved an energy of adsorption by up to 0.02 eV (1.4%), a wider cell (where the site was the same) by 0.03 eV (2.2%), and more held layers by 0.04 eV (3.0%), where the percentages are of those energies' mean size.", "method": "Plane-wave PAW DFT in our DFT code. rev-vdW-DF2 made the structures and vibrations, from starts that learned potentials proposed, and r²SCAN+rVV10, optB88-vdW and RPBE are single points on those structures. optB88-vdW is close kin to rev-vdW-DF2, so their agreement shows little, and RPBE has no dispersion, so it binds large fragments too weakly. A star marks what is adsorbed. Each fragment is alone in its cell on a clean face, where a film that grows is crowded and rough. Energies are electronic, with no zero-point energy unless they say so. The slab is Cu100, with its lowest 50 atoms held, in a cell of 1.41 nm² by 25 Å, with a dipole correction. Its k-mesh is 2×2 shifted for structures and 3×3 shifted for energies, which are extrapolated from a Gaussian smearing of 0.2 eV. Each energy had a search for lower electronic states. rev-vdW-DF2's also tested for a magnet, and the other methods have spin only where it found one. Wavenumbers are with the slab held still, so by the reduced mass the stretch of a bond to one of its atoms is too low, by up to about half where that atom is much the lighter. Reactants and products are each at their lowest found, and apart, from runs that aren't among those timed here. For a metal complex that any cycle doses, a whole silane, H2, O2, O3 and N2O, that is only among the forms in which it lands from the gas. Atoms count as bonded within 1.22 times the sum of their covalent radii plus 0.1 Å, and hollows of different stacking aren't told apart.", "search": "The learned potential PET-MAD began 18 scans and 40 guesses with the bonds half made, and refined the lowest, which it also tried at 24 other places. Another learned potential climbed from 32 copies of the lowest tops. DFT tried 2 of the lowest paths, and a lower one may exist. Moves between sites and conformers are taken to be faster than the step. One calculator jumped between all these structures, which is the likely cause of any warning on its trajectory's energy.", "known_errors": ["Against 15 barriers of small molecules on Ru, Rh, Ir and NiAl, derived from measurements (three are those of functionals that match molecular beams, one of them RPBE), the mean absolute error was 0.41 eV (46% of the mean size) in rev-vdW-DF2, 0.50 (55%) in r²SCAN+rVV10, 0.35 (39%) in optB88-vdW and 0.16 (18%) in RPBE. On average rev-vdW-DF2 put the 7 from the gas 0.56 eV (77%) too low, the 5 splittings on the surface 0.29 eV (31%) too low and the 3 recombinations 0.28 eV (22%) too high. In rev-vdW-DF2, 29 differences between them of over 0.2 eV (0.87 on average) were 58% off, and 86% had the right sign. So rev-vdW-DF2 missed our pass mark (0.2 eV and 25%, with differences under 50% off and 85% right in sign). RPBE met it. Trends between faces are barely tested. No measured case had a halogen, a precursor or a large ligand, or was on Mo or a silicide.", "In all 26 whole reactions that were checked against tabulated enthalpies (of metal halides, carbonyls and RuO₄), all four methods put the way from the gaseous precursor to the film too far uphill, by a mean 1.6 to 1.9 eV a molecule (47% to 57% of the mean size). Their spread doesn't show this error, and how it's shared among the steps is unknown.", "A random 162 steps were searched again on PET-MAD alone, about three times as hard and from another seed. In rev-vdW-DF2 its top was over 0.1 eV lower (about 14% of a typical barrier) in 24, and that much higher in 11. Only 10 of the lower ones were converged saddles that lead to the products, and those were at most 0.5 eV lower.", "As a test of the program alone, VASP made r²SCAN+rVV10 single points on the same structures for 1099 steps of smaller fragments without spin. Its barriers differed from our DFT code's by a mean 0.004 eV (0.6% of their mean size), and by at most 0.03."], "outcome": "The top is a saddle that was converged on DFT's forces, with a negative curvature along its mode. DFT relaxations from its two sides gave the structures before and after it. Those could stop at 0.05 eV/Å, so either may be a shelf and no true minimum.", "top_above_the_reactants_eV": {"rev-vdW-DF2": 0.78, "r²SCAN+rVV10": 0.73, "optB88-vdW": 0.82, "RPBE": 1.37, "range": "0.64 eV, 69% of their mean size (0.09 eV without RPBE)"}, "reaction_energy_eV": {"rev-vdW-DF2": -0.21, "r²SCAN+rVV10": -0.43, "optB88-vdW": -0.12, "RPBE": 0.36, "range": "0.79 eV, 282% of their mean size (0.31 eV without RPBE)", "signs": "differ, but only by RPBE's"}, "rates": {"about": "By transition-state theory, at kT/h over the highest in free energy of the top and the two sides, with no tunnelling, diffusion or count of equivalent paths. Where two fragments meet, a constant is per site, and is to be multiplied by both coverages. The adsorbate's atoms vibrate harmonically on a rigid slab, with imaginary modes and those under 50 cm⁻¹ raised to that, which understates the entropy of what is loosely bound.", "°C": [200, 300, 400], "forward": {"rev-vdW-DF2_zero_point_change_to_the_top_eV": -0.18, "rev-vdW-DF2_prefactor_over_the_top_at_300_°C_per_s": "4.0e+12", "log10_rate_constant_per_s": {"rev-vdW-DF2": [6.2, 7.3, 8.2], "r²SCAN+rVV10": [6.7, 7.8, 8.6], "optB88-vdW": [5.8, 7.0, 7.9], "RPBE": [-0.1, 2.2, 3.8], "range": [6.8, 5.6, 4.8], "range_without_RPBE": [0.9, 0.8, 0.7]}}, "backward": {"rev-vdW-DF2_zero_point_change_to_the_top_eV": -0.13, "rev-vdW-DF2_prefactor_over_the_top_at_300_°C_per_s": "8.9e+12", "log10_rate_constant_per_s": {"rev-vdW-DF2": [3.8, 5.4, 6.5], "r²SCAN+rVV10": [2.0, 3.9, 5.3], "optB88-vdW": [4.4, 5.9, 6.9], "RPBE": [3.6, 5.3, 6.4], "range": [2.4, 2.0, 1.6], "range_without_RPBE": [2.4, 2.0, 1.6]}}}, "in_rev-vdW-DF2": {"apart": {"Cu(hfac)2*": "Cu to 3 Cu; O to 1 Cu; O to 2 Cu", "O*": "O to 3 Cu", "Cu(CF3C(O)CC(CF3)O)(hfac)*": "Cu to 3 Cu; O to 1 Cu (×2); C to 1 Cu", "OH*": "O to 3 Cu"}, "along_the_path": {"before": {"eV_against_the_top_on_the_structures_mesh": -0.58, "parting_C4–H5_Å": 1.1, "forming_H5–O30_Å": 2.18, "bonded": "Cu to 3 Cu; C to 1 Cu; O to 1 Cu (×2); O to 3 Cu"}, "top": {"eV_against_the_top_on_the_structures_mesh": 0.0, "parting_C4–H5_Å": 1.42, "forming_H5–O30_Å": 1.24, "bonded": "Cu to 3 Cu; C to 1 Cu; O to 1 Cu; O to 3 Cu"}, "after": {"eV_against_the_top_on_the_structures_mesh": -0.99, "parting_C4–H5_Å": 4.07, "forming_H5–O30_Å": 0.97, "bonded": "Cu to 3 Cu; O to 1 Cu (×2); C to 2 Cu; O to 3 Cu"}}, "at_the_top": {"bonds_to_the_slab_Å": {"Cu1–Cu(s)": [2.44, 2.45, 2.64], "C4–Cu(s)": [2.1], "O7–Cu(s)": [1.96], "O30–Cu(s)": [1.93, 1.95, 2.06]}, "own_bonds_Å": {"Cu1–O2": 1.99, "O2–C3": 1.26, "C3–C4": 1.44, "C4–C6": 1.41, "C6–O7": 1.27, "C6–C8": 1.55, "C8–F9": 1.34, "C8–F10": 1.36, "C8–F11": 1.35, "C3–C12": 1.55, "C12–F13": 1.35, "C12–F14": 1.34, "C12–F15": 1.36, "Cu1–O16": 2.23, "O16–C17": 1.27, "C17–C18": 1.4, "C18–C20": 1.41, "Cu1–O21": 1.97, "C20–O21": 1.26, "C20–C22": 1.55, "C22–F23": 1.35, "C22–F24": 1.36, "C22–F25": 1.35, "C17–C26": 1.55, "C26–F27": 1.35, "C26–F28": 1.35, "C26–F29": 1.36, "H5–O30": 1.24}, "bader_charge_e": -1.83, "bader_charges_e": {"Cu1": 0.63, "O2": -1.09, "C3": 0.86, "C4": -0.32, "C6": 0.8, "O7": -1.1, "C8": 1.76, "F9": -0.62, "F10": -0.62, "F11": -0.63, "C12": 1.75, "F13": -0.63, "F14": -0.61, "F15": -0.64, "O16": -1.12, "C17": 0.82, "C18": -0.04, "C20": 0.85, "O21": -1.1, "C22": 1.75, "F23": -0.64, "F24": -0.63, "F25": -0.61, "C26": 1.74, "F27": -0.61, "F28": -0.64, "F29": -0.63, "O30": -1.02}, "work_function_eV": {"clean": 5.04, "with_it": 5.76}, "d_band_centre_of_the_bonded_atoms_when_clean_eV": -2.45, "largest_move_of_a_slab_atom_Å": 0.17, "wavenumbers_cm-1": "1331i 17 17 26 28 29 31 32 38 44 47 57 66 73 75 85 92 104 110 116 129 137 150 161 167 198 225 235 242 249 254 266 292 294 325 336 356 359 387 425 435 437 467 467 474 486 494 498 501 549 561 565 584 642 649 687 691 703 712 725 739 777 781 803 841 913 1036 1047 1064 1078 1082 1090 1107 1112 1123 1126 1130 1133 1137 1200 1203 1240 1257 1359 1437 1475 1487 1510 1568 3121", "structure_Å": "Cu1 0.00 0.00 1.97; O2 0.91 1.47 2.96; C3 2.08 1.91 2.85; C4 3.18 1.25 2.20; H5 4.34 2.02 1.88; C6 3.64 0.00 2.66; O7 4.28 -0.88 2.00; C8 3.46 -0.41 4.15; F9 4.58 -0.97 4.63; F10 2.46 -1.32 4.24; F11 3.14 0.63 4.95; C12 2.24 3.34 3.44; F13 3.47 3.86 3.23; F14 2.01 3.32 4.77; F15 1.33 4.19 2.88; O16 -2.04 0.80 2.39; C17 -2.88 0.07 3.00; C18 -2.77 -1.27 3.37; H19 -3.64 -1.74 3.83; C20 -1.59 -2.04 3.29; O21 -0.45 -1.70 2.88; C22 -1.66 -3.49 3.83; F23 -0.79 -4.29 3.18; F24 -2.90 -4.02 3.67; F25 -1.36 -3.52 5.14; C26 -4.20 0.77 3.43; F27 -4.14 1.07 4.75; F28 -4.40 1.92 2.76; F29 -5.29 -0.01 3.24; O30 5.24 2.59 1.25; Cu(s) -0.95 -0.97 -0.06; Cu(s) 1.55 -0.93 0.04; Cu(s) 0.32 1.30 -0.06; Cu(s) 2.84 1.30 0.13; Cu(s) 4.17 -0.99 0.05; Cu(s) 5.50 1.18 -0.05; Cu(s) 4.10 3.58 0.01; Cu(s) 6.72 3.49 0.14"}}, "notes": ["Whatever has over nine atoms other than H is in a wider cell than the rest. Each energy is taken against its own cell's clean slab."], "run_times": ["a search for a fragment's poses with the learned potential PET-MAD (129 atoms): 4,103 s on 16 vCPUs (Intel Xeon).", "a search for a step's saddles with the learned potential PET-MAD (130 atoms): 2,299 s on 16 vCPUs (Intel Xeon).", "rev-vdW-DF2 search for a saddle and its ends in our DFT code, with the learned potential PET-MAD choosing the steps, 2 runs (130 atoms): 1,631 to 3,952 s each on 16 vCPUs (Intel Xeon).", "rev-vdW-DF2 relaxation of a slab in our DFT code (100 atoms): 52 s on 16 vCPUs (AMD EPYC).", "rev-vdW-DF2 single point on a slab in our DFT code, with a search for lower electronic states, 3 runs (100 to 130 atoms): 39 to 1,845 s each on 16 vCPUs (AMD EPYC, Intel Xeon).", "r²SCAN+rVV10 single point on a slab in our DFT code, with a search for lower electronic states, 2 runs (100 to 130 atoms): 264 to 439 s each on 16 vCPUs (AMD EPYC).", "optB88-vdW single point on a slab in our DFT code, with a search for lower electronic states, 2 runs (100 to 130 atoms): 194 to 323 s each on 16 vCPUs (Intel Xeon).", "RPBE single point on a slab in our DFT code, with a search for lower electronic states, 2 runs (100 to 130 atoms): 118 to 298 s each on 16 vCPUs (Intel Xeon).", "searches for saddles and their ends with a learned potential, and not DFT (130 atoms): 41 s on one shared H100.", "rev-vdW-DF2 force constants of an adsorbate by finite differences in our DFT code, 5 runs (130 atoms): 996 to 2,250 s each on 16 vCPUs (AMD EPYC, Intel Xeon)."]}